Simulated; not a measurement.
{"series": "Adatoms on Hf(0001)", "what_changes": "the adatom", "about": "These values are gathered from the members' own records, and the series may have further members that aren't given here. A pair of members is compared in the methods that have both. The methods disagree on it if two put it in opposite orders, each by more than any stated margin, and it's otherwise too close to tell if one is within that margin. Signs are counted likewise. A percentage is null where the mean size is within the margin. Agreement between methods doesn't show that they're right.", "quantities": [{"quantity": "barrier for hopping, in the easiest direction, in eV", "methods_and_checks": ["Plane-wave PAW in the DFT code. Sites and paths were searched on a learned potential that was corrected to each member's first method, and were converged in every semilocal one, while any hybrid's values are single points. A barrier for hopping is the highest saddle on the lowest route that was found from the adatom's lowest site to a copy of it, less that site's energy. On flat faces, mostly of metals, r²SCAN+rVV10's barriers have a median error of 26% against 87 measurements, which misses our mark of 20%."], "members": [{"member": "H", "note": "Its own record lists a doubt.", "PBEsol": 0.285, "r²SCAN+rVV10": 0.332, "RPBE": 0.274}, {"member": "B", "note": "Its own record lists a doubt.", "PBEsol": 0.52, "r²SCAN+rVV10": 0.601, "RPBE": 0.621}, {"member": "N", "note": "Its own record lists a doubt.", "PBEsol": 0.972, "r²SCAN+rVV10": 1.094, "RPBE": 1.02}, {"member": "O", "note": "Its own record lists a doubt.", "PBEsol": 0.846, "r²SCAN+rVV10": 0.923, "RPBE": 0.779}, {"member": "F", "note": "Its own record lists a doubt.", "PBEsol": 0.317, "r²SCAN+rVV10": 0.479, "RPBE": 0.349}, {"member": "Na", "note": "Its own record lists a doubt.", "PBEsol": 0.012, "RPBE": 0.012}, {"member": "Mg", "note": "Its own record lists a doubt.", "PBEsol": 0.091, "r²SCAN+rVV10": 0.15, "RPBE": 0.094}, {"member": "Al", "note": "Its own record lists a doubt.", "PBEsol": 0.204, "r²SCAN+rVV10": 0.238, "RPBE": 0.201}, {"member": "Si", "note": "Its own record lists a doubt.", "PBEsol": 0.191, "r²SCAN+rVV10": 0.282, "RPBE": 0.257}, {"member": "P", "note": "Its own record lists a doubt.", "PBEsol": 0.108, "r²SCAN+rVV10": 0.198, "RPBE": 0.182}, {"member": "S", "note": "Its own record lists a doubt.", "PBEsol": 0.213, "r²SCAN+rVV10": 0.298, "RPBE": 0.282}, {"member": "Cl", "note": "Its own record lists a doubt.", "PBEsol": 0.18, "r²SCAN+rVV10": 0.295, "RPBE": 0.192}, {"member": "Ti", "note": "Its own record lists a doubt.", "PBEsol": 0.046, "r²SCAN+rVV10": 0.125, "RPBE": 0.066}, {"member": "V", "note": "Its own record lists a doubt.", "PBEsol": 0.015, "r²SCAN+rVV10": 0.096, "RPBE": 0.034}, {"member": "Cr", "note": "Its own record lists a doubt.", "PBEsol": 0.049, "r²SCAN+rVV10": 0.052, "RPBE": 0.058}, {"member": "Mn", "note": "Its own record lists a doubt, and the adatom is only metastable on the surface. A rearranged structure has an adsorption energy of -3.98 eV in PBEsol.", "PBEsol": 0.05, "r²SCAN+rVV10": 0.122, "RPBE": 0.079}, {"member": "Fe", "note": "Its own record lists a doubt, and the adatom is only metastable on the surface. A rearranged structure has an adsorption energy of -5.57 eV in PBEsol.", "PBEsol": 0.348, "r²SCAN+rVV10": 0.083}, {"member": "Ni", "note": "Its own record lists a doubt.", "PBEsol": 0.251, "r²SCAN+rVV10": 0.212, "RPBE": 0.243}, {"member": "Cu", "note": "Its own record lists a doubt.", "PBEsol": 0.118, "r²SCAN+rVV10": 0.11, "RPBE": 0.12}, {"member": "Zn", "note": "Its own record lists a doubt.", "PBEsol": 0.161, "r²SCAN+rVV10": 0.23, "RPBE": 0.15}, {"member": "Ga", "note": "Its own record lists a doubt.", "PBEsol": 0.252, "r²SCAN+rVV10": 0.279, "RPBE": 0.222}, {"member": "Ge", "note": "Its own record lists a doubt.", "PBEsol": 0.211, "r²SCAN+rVV10": 0.321, "RPBE": 0.284}, {"member": "Y", "note": "Its own record lists a doubt.", "PBEsol": 0.072, "r²SCAN+rVV10": 0.029, "RPBE": 0.091}, {"member": "Zr", "note": "Its own record lists a doubt.", "PBEsol": 0.042, "r²SCAN+rVV10": 0.024, "RPBE": 0.059}, {"member": "Mo", "note": "Its own record lists a doubt.", "PBEsol": 0.288, "r²SCAN+rVV10": 0.069, "RPBE": 0.113}, {"member": "Ru", "note": "Its own record lists a doubt.", "PBEsol": 0.381, "r²SCAN+rVV10": 0.244, "RPBE": 0.29}, {"member": "Rh", "note": "Its own record lists a doubt.", "PBEsol": 0.37, "r²SCAN+rVV10": 0.304, "RPBE": 0.328}, {"member": "Pd", "note": "Its own record lists a doubt.", "PBEsol": 0.273, "r²SCAN+rVV10": 0.281, "RPBE": 0.261}, {"member": "Ag", "note": "Its own record lists a doubt.", "PBEsol": 0.11, "r²SCAN+rVV10": 0.111, "RPBE": 0.105}, {"member": "In", "note": "Its own record lists a doubt.", "PBEsol": 0.14, "r²SCAN+rVV10": 0.18, "RPBE": 0.109}, {"member": "Sn", "note": "Its own record lists a doubt.", "PBEsol": 0.167, "r²SCAN+rVV10": 0.191, "RPBE": 0.162}, {"member": "Sb", "note": "Its own record lists a doubt.", "PBEsol": 0.077, "r²SCAN+rVV10": 0.102, "RPBE": 0.124}, {"member": "Hf", "note": "Its own record lists a doubt.", "PBEsol": 0.056, "r²SCAN+rVV10": 0.082, "RPBE": 0.068}, {"member": "Ta", "note": "Its own record lists a doubt.", "PBEsol": 0.095, "r²SCAN+rVV10": 0.078, "RPBE": 0.033}, {"member": "W", "note": "Its own record lists a doubt.", "PBEsol": 0.282, "r²SCAN+rVV10": 0.091, "RPBE": 0.126}, {"member": "Re", "note": "Its own record lists a doubt.", "PBEsol": 0.351, "r²SCAN+rVV10": 0.157, "RPBE": 0.202}, {"member": "Os", "note": "Its own record lists a doubt.", "PBEsol": 0.384, "r²SCAN+rVV10": 0.242, "RPBE": 0.293}, {"member": "Ir", "note": "Its own record lists a doubt.", "PBEsol": 0.41, "r²SCAN+rVV10": 0.342, "RPBE": 0.387}, {"member": "Pt", "note": "Its own record lists a doubt.", "PBEsol": 0.365, "r²SCAN+rVV10": 0.367, "RPBE": 0.374}, {"member": "Au", "note": "Its own record lists a doubt.", "PBEsol": 0.214, "r²SCAN+rVV10": 0.235, "RPBE": 0.208}, {"member": "Pb", "note": "Its own record lists a doubt.", "PBEsol": 0.134, "r²SCAN+rVV10": 0.162, "RPBE": 0.123}, {"member": "Bi", "note": "Its own record lists a doubt.", "PBEsol": 0.096, "r²SCAN+rVV10": 0.121, "RPBE": 0.129}]}, {"quantity": "adsorption energy, in eV", "methods_and_checks": ["Plane-wave PAW in the DFT code. Sites and paths were searched on a learned potential that was corrected to each member's first method, and were converged in every semilocal one, while any hybrid's values are single points. An adsorption energy is from the clean slab and the free atom, and is negative where the atom binds. Against 26 measured adsorption energies of metal atoms, nearly all on metals, r²SCAN+rVV10's median error is 26% (0.53 eV; always guessing the measured median gives 15%), and it binds too strongly in 21. That misses our mark of 10%."], "members": [{"member": "H", "note": "Its own record lists a doubt.", "PBEsol": -3.491, "r²SCAN+rVV10": -3.631, "RPBE": -3.265}, {"member": "B", "note": "Its own record lists a doubt.", "PBEsol": -6.078, "r²SCAN+rVV10": -5.77, "RPBE": -5.398}, {"member": "C", "note": "Its own record lists a doubt, and the adatom is only metastable on the surface. A rearranged structure has an adsorption energy of -9.81 eV in PBEsol.", "PBEsol": -8.744, "r²SCAN+rVV10": -8.25, "RPBE": -7.895}, {"member": "N", "note": "Its own record lists a doubt.", "PBEsol": -8.63, "r²SCAN+rVV10": -8.125, "RPBE": -7.813}, {"member": "O", "note": "Its own record lists a doubt.", "PBEsol": -9.452, "r²SCAN+rVV10": -9.211, "RPBE": -8.548}, {"member": "F", "note": "Its own record lists a doubt.", "PBEsol": -6.75, "r²SCAN+rVV10": -6.697, "RPBE": -6.091}, {"member": "Na", "note": "Its own record lists a doubt.", "PBEsol": -2.067, "r²SCAN+rVV10": -2.087, "RPBE": -1.768}, {"member": "Mg", "note": "Its own record lists a doubt.", "PBEsol": -2.061, "r²SCAN+rVV10": -2.235, "RPBE": -1.603}, {"member": "Al", "note": "Its own record lists a doubt.", "PBEsol": -3.797, "r²SCAN+rVV10": -3.865, "RPBE": -3.194}, {"member": "Si", "note": "Its own record lists a doubt.", "PBEsol": -5.32, "r²SCAN+rVV10": -5.254, "RPBE": -4.64}, {"member": "P", "note": "Its own record lists a doubt.", "PBEsol": -5.863, "r²SCAN+rVV10": -5.724, "RPBE": -5.179}, {"member": "S", "note": "Its own record lists a doubt.", "PBEsol": -6.993, "r²SCAN+rVV10": -7.001, "RPBE": -6.273}, {"member": "Cl", "note": "Its own record lists a doubt.", "PBEsol": -5.264, "r²SCAN+rVV10": -5.336, "RPBE": -4.612}, {"member": "Ti", "note": "Its own record lists a doubt.", "PBEsol": -4.578, "r²SCAN+rVV10": -4.038, "RPBE": -3.756}, {"member": "V", "note": "Its own record lists a doubt.", "PBEsol": -4.365, "r²SCAN+rVV10": -3.945, "RPBE": -3.641}, {"member": "Cr", "note": "Its own record lists a doubt.", "PBEsol": -3.209, "r²SCAN+rVV10": -3.059, "RPBE": -2.632}, {"member": "Mn", "note": "Its own record lists a doubt, and the adatom is only metastable on the surface. A rearranged structure has an adsorption energy of -3.98 eV in PBEsol.", "PBEsol": -3.424, "r²SCAN+rVV10": -3.236, "RPBE": -2.714}, {"member": "Fe", "note": "Its own record lists a doubt, and the adatom is only metastable on the surface. A rearranged structure has an adsorption energy of -5.57 eV in PBEsol.", "PBEsol": -4.894, "r²SCAN+rVV10": -3.976, "RPBE": -3.616}, {"member": "Ni", "note": "Its own record lists a doubt.", "PBEsol": -5.666, "r²SCAN+rVV10": -4.856, "RPBE": -4.577}, {"member": "Cu", "note": "Its own record lists a doubt.", "PBEsol": -3.954, "r²SCAN+rVV10": -3.965, "RPBE": -3.209}, {"member": "Zn", "note": "Its own record lists a doubt.", "PBEsol": -1.844, "r²SCAN+rVV10": -2.028, "RPBE": -1.221}, {"member": "Ga", "note": "Its own record lists a doubt.", "PBEsol": -3.578, "r²SCAN+rVV10": -3.631, "RPBE": -2.853}, {"member": "Ge", "note": "Its own record lists a doubt.", "PBEsol": -4.923, "r²SCAN+rVV10": -4.912, "RPBE": -4.148}, {"member": "Y", "note": "Its own record lists a doubt.", "PBEsol": -4.772, "r²SCAN+rVV10": -4.628, "RPBE": -3.926}, {"member": "Zr", "note": "Its own record lists a doubt.", "PBEsol": -5.56, "r²SCAN+rVV10": -4.936, "RPBE": -4.541}, {"member": "Mo", "note": "Its own record lists a doubt.", "PBEsol": -4.921, "r²SCAN+rVV10": -3.94, "RPBE": -3.649}, {"member": "Ru", "note": "Its own record lists a doubt.", "PBEsol": -7.692, "r²SCAN+rVV10": -6.545, "RPBE": -6.224}, {"member": "Rh", "note": "Its own record lists a doubt.", "PBEsol": -7.661, "r²SCAN+rVV10": -6.766, "RPBE": -6.306}, {"member": "Pd", "note": "Its own record lists a doubt.", "PBEsol": -5.579, "r²SCAN+rVV10": -5.518, "RPBE": -4.523}, {"member": "Ag", "note": "Its own record lists a doubt.", "PBEsol": -3.363, "r²SCAN+rVV10": -3.354, "RPBE": -2.584}, {"member": "In", "note": "Its own record lists a doubt.", "PBEsol": -3.214, "r²SCAN+rVV10": -3.311, "RPBE": -2.519}, {"member": "Sn", "note": "Its own record lists a doubt.", "PBEsol": -4.39, "r²SCAN+rVV10": -4.436, "RPBE": -3.645}, {"member": "Sb", "note": "Its own record lists a doubt.", "PBEsol": -4.63, "r²SCAN+rVV10": -4.571, "RPBE": -3.858}, {"member": "Hf", "note": "Its own record lists a doubt.", "PBEsol": -5.564, "r²SCAN+rVV10": -5.187, "RPBE": -4.487}, {"member": "Ta", "note": "Its own record lists a doubt.", "PBEsol": -6.33, "r²SCAN+rVV10": -5.869, "RPBE": -5.135}, {"member": "W", "note": "Its own record lists a doubt.", "PBEsol": -6.162, "r²SCAN+rVV10": -5.323, "RPBE": -4.905}, {"member": "Re", "note": "Its own record lists a doubt.", "PBEsol": -6.929, "r²SCAN+rVV10": -5.92, "RPBE": -5.45}, {"member": "Os", "note": "Its own record lists a doubt.", "PBEsol": -8.797, "r²SCAN+rVV10": -7.814, "RPBE": -7.306}, {"member": "Ir", "note": "Its own record lists a doubt.", "PBEsol": -9.266, "r²SCAN+rVV10": -8.484, "RPBE": -7.836}, {"member": "Pt", "note": "Its own record lists a doubt.", "PBEsol": -8.09, "r²SCAN+rVV10": -7.837, "RPBE": -6.902}, {"member": "Au", "note": "Its own record lists a doubt.", "PBEsol": -4.836, "r²SCAN+rVV10": -4.885, "RPBE": -3.906}, {"member": "Pb", "note": "Its own record lists a doubt.", "PBEsol": -4.079, "r²SCAN+rVV10": -4.084, "RPBE": -3.356}, {"member": "Bi", "note": "Its own record lists a doubt.", "PBEsol": -4.288, "r²SCAN+rVV10": -4.158, "RPBE": -3.519}], "agreement": {"margin": 0.02, "all methods": {"on_each_member's_sign": {"agree": 43, "disagree": 0}, "on_each_pair's_order": {"agree": 834, "disagree": 59, "too_close_to_tell": 10}}, "r²SCAN+rVV10 against PBEsol": {"on_each_member's_sign": {"agree": 43, "disagree": 0}, "on_each_pair's_order": {"agree": 846, "disagree": 46, "too_close_to_tell": 11}, "mean_difference": 0.295, "mean_absolute_difference_as_percent_of_the_mean_size": 6.3, "mean_absolute_difference_in_changes_between_members_as_percent_of_their_mean_size": 19.2}, "RPBE against PBEsol": {"on_each_member's_sign": {"agree": 43, "disagree": 0}, "on_each_pair's_order": {"agree": 860, "disagree": 32, "too_close_to_tell": 11}, "mean_difference": 0.88, "mean_absolute_difference_as_percent_of_the_mean_size": 16.4, "mean_absolute_difference_in_changes_between_members_as_percent_of_their_mean_size": 15.4}}}]}